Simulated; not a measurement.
{"formula": "CdS", "space_group": "P6_3mc", "property": "the optical frequencies, with the atoms that move in each", "method": {"name": "lattice dynamics at Γ, starting from the crystal as relaxed in HSE06+D3", "program": "our DFT code", "run_in": "HSE06+D3", "as_run": ["Our DFT code calculated the vibrations at Γ by perturbation theory in HSE06+D3, for the relaxed crystal."], "in_general": "The harmonic frequencies at the zone centre of the primitive cell are calculated in the ground state's own method and magnetic order, for a metal or an insulator. They leave out the longitudinal shift, anharmonicity and the rest of the zone, so they can't show that a crystal is stable. Against 15 or more crystals' measurements, r²SCAN's and HSE06's highest frequency was typically 2 or 3% off, more if soft. Our DFT code gives the force constants, or VASP the forces on displaced atoms, from which our own scripts take them. The scripts impose the crystal's symmetry and the acoustic sum rule, and find the modes."}, "notes": ["Our DFT code calculated the vibrations at Γ by perturbation theory in HSE06+D3, for the relaxed crystal."], "values": {"lowest_optical_vibration_at_Γ_in_cm⁻¹": 41, "highest_vibration_at_Γ_without_the_longitudinal_shift_in_cm⁻¹": 312}, "structure": {"cell": {"a": 4.114, "c": 6.692}, "sites": [["Cd", "2b", "1/3", "2/3", 0], ["S", "2b", "1/3", "2/3", 0.3766]], "relaxed_in": "HSE06+D3", "starting_structure": "a measured one from the Crystallography Open Database"}, "notes_on_the_results": {"notes": ["Optical vibrations at Γ in cm⁻¹, each with the element that has the largest share of its kinetic energy: 41 (×2, 83% Cd), 140 (97% Cd), 240 (78% S), 247 (×2, 78% S), 261 (×2, 83% S), 312 (97% S). In a polar crystal these are the transverse frequencies.", "Each element's frequency in cm⁻¹, if one of its atoms moved in every primitive cell, all in step, with the other atoms held, as a root mean square over sites and directions: Cd 121 and S 241. The root mean square of all the frequencies at Γ, with the three acoustic ones as zero, is 191 cm⁻¹."]}, "run_times": {"this_calculation": ["Our DFT code, HSE06+D3 DFPT Γ-point phonons with their ground state (4 atoms, 196 k-points): 1.9 min on 16 vCPUs (Intel Xeon)."]}}